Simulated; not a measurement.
{"title": "Dissociative adsorption, on bare monoclinic HfO₂(-111): SiH₃(NSi₂H₆) dissociates at its bond to NSi₂H₆", "sort": "dissociative adsorption", "process": "Steps of this sort occur in chemical vapour and atomic layer deposition. These molecules and this surface are one of many combinations that were calculated for comparison, and need not be a working process.", "equation": "SiH₃(NSi₂H₆) → SiH₃* + NSi₂H₆*", "notation": "A star marks what is bound to the surface. NSi₂H₆ is disilylamido.", "surface": "bare monoclinic HfO₂(-111)", "molecules": ["SiH₃(NSi₂H₆), trisilylamine (TSA)"], "series": [{"series": "on several surfaces: SiH₃(NSi₂H₆) dissociates at its bond to NSi₂H₆", "what_changes": "the surface", "here": "bare monoclinic HfO₂(-111)"}, {"series": "on bare monoclinic HfO₂(-111): SiH₃L dissociates at its bond to L", "what_changes": "the ligand L", "here": "NSi₂H₆"}], "method": {"slab": "The slab was cut from the bulk crystal, with 3 trilayers, of which the lowest is held. Its back is bare and relaxed. The cell has r²SCAN+rVV10's own lattice constants. For this record DFT relaxed all but the 36 held atoms of the slab's 108 (Hf₃₆O₇₂), in a periodic cell of 11.87 by 12.09 Å at 114° (1.31 nm²) that is 27.5 Å high. Any DFT that went into making the slab beforehand, as for its lattice constants, was done in our DFT code, another plane-wave PAW code.", "dft": "Plane-wave PAW DFT in VASP 6.6.1, with a cutoff of 500 eV, the Γ point alone, Gaussian smearing of 0.01 eV and a dipole correction. Each gas is one molecule in a box, at the same cutoff. The PAW datasets are VASP's H_GW, Hf_sv_GW, N_GW_new, O_GW_new and Si, whose projectors are applied in real space on slabs. Structures were converged on r²SCAN+rVV10's own forces, to 0.03 eV/Å unless a doubt says otherwise, by our optimiser, in which a learned potential only chooses the next point. Each energy is then a single point from a fresh start, with its total moment held at a whole number. Where a closed shell on a slab had orbitals that polarise easily, or a narrow gap, a start with opposed moments was tried too, and a triplet if that won, if the gap was narrow or, in r²SCAN+rVV10, if one atom had filled and empty levels close together. A molecule with a small gap was tried at other total moments. Other methods began from r²SCAN+rVV10's moments, and on a slab kept an open shell's total. The lowest state is given, and that search can miss a lower one. The values in HSE06-D3(BJ), rev-vdW-DF2 and RPBE are such single points on r²SCAN+rVV10's structures, and not those methods' own minima or saddles. RPBE has no dispersion term, so can put a state that dispersion binds, as it does a large adsorbed molecule, far too high. Short launches in RPBE start each run, seed its spins, and print the charges of r²SCAN+rVV10's orbitals, which they then hold still. Their energies and forces, of which VASP can warn, aren't used.", "search": "Paths were searched with the potential PET-MAD (PET-MAD-S 1.6, learned from r²SCAN without spin), with D3(BJ) added. From 8 choices of reacting atoms it relaxed 224 poses with the bonds half made, tried to climb from 34 of them to saddles, and drove the bonds from 20 other starts, and found 24 paths, repeats included. The choices were of these sorts: with the molecule's Si brought to an O atom bonded to two Hf, and its N to a Hf atom bonded to six O, across the bond between those; with the molecule's Si brought to an O atom bonded to two Hf, and its N to a Hf atom bonded to six O; with the molecule's Si brought to an O atom bonded to three Hf, and its N to a Hf atom bonded to six O, across the bond between those; with the molecule's Si brought to an O atom bonded to three Hf, and its N to a Hf atom bonded to six O; with the molecule's Si brought to an O atom bonded to four Hf, and its N to a Hf atom bonded to six O; with the molecule's Si brought to an O atom bonded to four Hf, and its N to a Hf atom bonded to six O, across the bond between those. A second learned potential made 163 further searches for saddles and relaxed 200 poses of the adsorbed gas. 6 of the lowest paths were then tried in DFT. The record gives one that runs downhill from the gas if there is one, and otherwise the lowest, preferring those without side reactions. Each saddle has a negative curvature in DFT, and was followed down on both sides. A lower path, or another reaction altogether, may exist. Any barrier between the gas and the path's start wasn't searched for in DFT.", "zero_point_terms": "They are harmonic, from the vibrations of 15 atoms at and around the reacting bonds, with all the others held. Each is for r²SCAN+rVV10's own states, and needn't suit a method whose value is between others. None is given for a value whose free molecule isn't wholly among those atoms. DFT's are from central differences of 0.03 Å, which soften the turning of an X–H, so that a free H₂'s or HF's reads up to about 200i cm⁻¹. "}, "known_errors": ["This sort of step missed our check against measurements. Against 2 measured activation energies of water's and methanol's sticking on Si(001), with zero-point terms added, r²SCAN+rVV10 was off by 0.45 eV on average (123% of their mean size), and too low in each. On the same structures the error was 0.27 eV (74%) in HSE06-D3(BJ), 0.33 eV (92%) in rev-vdW-DF2, 0.15 eV (40%) in RPBE. An apparent activation energy of sticking is only a rough measure of the saddle's energy from the gas. No precursor was checked. These checks, and any counts of repeated searches, are from calculations in our DFT code, another code. On our DFT code's structures for 81 cases, VASP's barriers and energies differed from that code's by a mean 0.016 eV in r²SCAN+rVV10 (1.4% of their mean size), by 0.009 eV or less in HSE06-D3(BJ) and RPBE (under 1%), and by 0.031 eV in rev-vdW-DF2 (3%). In the 38 quickest of 64 cases that were repeated whole, r²SCAN+rVV10's values differed by a median 0.013 eV (1%). But three of those searches ended with another path or site, and had values up to fourfold, or 1.5 eV, apart.", "In 97 random steps of this kind, searched with one potential, a second search with twice the tries found a path more than 0.1 eV lower, or one with no barrier, in 16, where barriers averaged 0.9 eV. Three slower ones hadn't ended, and neither search can find a mechanism that wasn't among its routes.", "In our DFT code, a finer k-mesh moved barriers and reaction energies by under 0.01 eV on average (under 1%), and by 0.17 eV at most.", "Energies are electronic ones, extrapolated to no smearing, with no zero-point, thermal or entropy terms and no spin–orbit coupling. They hold for this slab and coverage, and the slab's size wasn't varied for this case."], "reacting_bonds": {"site_and_mechanism": "with the molecule's Si brought to an O atom bonded to two Hf, and its N to a Hf atom bonded to six O, across the bond between those", "bonds_to_form": ["Si109–O107", "N114–Hf97"], "bonds_to_break": ["Si109–N114"], "bonds_free_to_break_or_stay": ["O107–Hf97"]}, "outcome": "One saddle was found on the path.", "values": [{"quantity": "barrier", "definition": "The energy of the saddle less that of the path's start.", "eV": {"r²SCAN+rVV10": 0.09, "HSE06-D3(BJ)": 0.11, "rev-vdW-DF2": 0.09, "RPBE": 0.05}, "agreement": "The slab's 3 methods with dispersion span 0.02 eV.", "zero_point_term_to_add_eV": {"r²SCAN+rVV10": -0.03}}, {"quantity": "saddle's energy from the gas", "definition": "The energy of the saddle less that of the reactants apart. It's negative where the saddle lies below the gas's level.", "eV": {"r²SCAN+rVV10": -1.67, "HSE06-D3(BJ)": -1.95, "rev-vdW-DF2": -1.36, "RPBE": 0.32}, "agreement": "The slab's 3 methods with dispersion agree on the sign, and span 0.59 eV, or 35% of r²SCAN+rVV10's value. RPBE, without dispersion, has the opposite sign to r²SCAN+rVV10."}, {"quantity": "reverse barrier", "definition": "The energy of the saddle less that of the path's end.", "eV": {"r²SCAN+rVV10": 0.58, "HSE06-D3(BJ)": 0.6, "rev-vdW-DF2": 0.56, "RPBE": 0.68}, "agreement": "The slab's 3 methods with dispersion span 0.04 eV, or 7% of r²SCAN+rVV10's value.", "zero_point_term_to_add_eV": {"r²SCAN+rVV10": -0.01}}, {"quantity": "largest rise", "definition": "Each method's own largest rise from one state to a later one, between the reactants and the products, among the states that it calculated. In r²SCAN+rVV10 it's from the path's start to the saddle.", "eV": {"r²SCAN+rVV10": 0.09, "HSE06-D3(BJ)": 0.11, "rev-vdW-DF2": 0.09, "RPBE": 0.32}, "agreement": "The slab's 3 methods with dispersion span 0.02 eV.", "zero_point_term_to_add_eV": {"r²SCAN+rVV10": -0.03}}, {"quantity": "adsorption energy", "definition": "The energy of the path's start less that of the reactants apart. It's negative where the gas binds. In that state O107–Si109 formed already, though none of the step's bonds has parted. Only places near the reacting sites were searched.", "eV": {"r²SCAN+rVV10": -1.76, "HSE06-D3(BJ)": -2.07, "rev-vdW-DF2": -1.45, "RPBE": 0.26}, "agreement": "The slab's 3 methods with dispersion agree on the sign, and span 0.62 eV, or 35% of r²SCAN+rVV10's value. RPBE, without dispersion, has the opposite sign to r²SCAN+rVV10."}, {"quantity": "reaction energy", "definition": "The energy of the path's end less that of the reactants apart. It's negative where the step releases energy. The product is the minimum in which this path ends, and may not be the lowest.", "eV": {"r²SCAN+rVV10": -2.25, "HSE06-D3(BJ)": -2.55, "rev-vdW-DF2": -1.92, "RPBE": -0.37}, "agreement": "The slab's 3 methods with dispersion agree on the sign, and span 0.63 eV, or 28% of r²SCAN+rVV10's value. RPBE, without dispersion, has the same sign as r²SCAN+rVV10."}], "rate_constants": {"about": "log₁₀ of rates in s⁻¹ over one saddle at one site, by harmonic transition-state theory. Each takes its method's energies, and r²SCAN+rVV10's quantum vibrations of the atoms that the zero-point terms cover, with those under 50 cm⁻¹ raised to that. The spread is that of the methods with dispersion. It isn't the whole error, since tunnelling, other paths, anharmonic motion and the other atoms' entropy are left out. None is given where a barrier is too low for the theory, or from a molecule that the method binds by under 3kT. They haven't been checked against measurements, and aren't rates of growth or etching.", "tables": [{"of": "From the path's start over the saddle. The molecule can desorb instead, so this doesn't rank gases by how readily they react.", "rates": [{"celsius": 100, "log10_per_second": {"r²SCAN+rVV10": null, "HSE06-D3(BJ)": 11.8, "rev-vdW-DF2": null, "RPBE": null}}, {"celsius": 200, "log10_per_second": {"r²SCAN+rVV10": null, "HSE06-D3(BJ)": 12.1, "rev-vdW-DF2": null, "RPBE": null}}]}, {"of": "Backwards from the path's end over the saddle.", "rates": [{"celsius": 100, "log10_per_second": {"r²SCAN+rVV10": 4.2, "HSE06-D3(BJ)": 3.9, "rev-vdW-DF2": 4.3, "RPBE": 2.7}, "spread_in_decades": 0.4}, {"celsius": 200, "log10_per_second": {"r²SCAN+rVV10": 5.8, "HSE06-D3(BJ)": 5.6, "rev-vdW-DF2": 5.9, "RPBE": 4.6}, "spread_in_decades": 0.3}, {"celsius": 300, "log10_per_second": {"r²SCAN+rVV10": 6.8, "HSE06-D3(BJ)": 6.6, "rev-vdW-DF2": 6.9, "RPBE": 5.8}, "spread_in_decades": 0.3}, {"celsius": 400, "log10_per_second": {"r²SCAN+rVV10": 7.5, "HSE06-D3(BJ)": 7.4, "rev-vdW-DF2": 7.6, "RPBE": 6.7}, "spread_in_decades": 0.2}]}]}, "notes": ["A separate search over sites and conformers found no product of this equation alone that lies more than 0.05 eV below this path's.", "In the potential, 7 of the 24 paths that were found reached the product with no saddle.", "The first path began above the adsorbed complex, and had its top at -1.50 eV from the reactants apart in r²SCAN+rVV10. So the potential also drove the step's bonds from that complex, and DFT tried the lowest of those paths. This record gives the second path. The first's last energy is -2.25 eV.", "HSE06-D3(BJ)'s exact exchange is on VASP's coarser grid (PRECFOCK = Fast). "], "states": {"about": "All of these are r²SCAN+rVV10's, unless a key names another method. An atom's number is its place in the cell, and a bonded neighbour is any atom within about 1.3 times the sum of the covalent radii, which at a saddle can be a mere contact. Energies count from the surface before the step, with any arriving gas far away. An imaginary wavenumber is from DFT's curvature along a direction that the optimiser's model gave, so its size is roughly a lower limit. Stiff vibrations are the harmonic ones above 1300 cm⁻¹, of the atoms around the reacting bonds alone. A slab's gap and edges are those of the whole thin slab at its k-points, surface states and underside included, so they aren't the material's own. Where a molecule has no bound empty level, its LUMO is a state of its box. The dipole is the whole cell's, and is positive where its positive end is on top. Bader's charges are from VASP's smooth valence density, in basins that critic2 found, and in tests lay up to 0.23 e from those of our DFT code (about 6% of Si's, and 10% of H's). ", "in_order": [{"state": "the surface before the step", "is": "a minimum", "lengths_Å": {"O107–Hf97": 1.97}, "bonded_neighbours_Å": {"Hf97": "O107 1.97, O73 1.99, O94 2.11, O76 2.24, O103 2.25, O100 2.25", "O107": "Hf97 1.97, Hf83 1.97"}, "bader_charges_e": {"Hf97": 2.62, "O107": -1.21}, "gap_eV": {"r²SCAN+rVV10": 4.52, "HSE06-D3(BJ)": 5.62}, "band_edges_from_the_vacuum_eV": {"r²SCAN+rVV10": {"highest_filled": -6.86, "lowest_empty": -2.34}, "HSE06-D3(BJ)": {"highest_filled": -7.55, "lowest_empty": -1.94}}, "dipole_e_Å": -0.01}, {"state": "the arriving gas", "is": "a molecule of Si₃NH₉", "lengths_Å": {"Si109–N114": 1.73}, "stiff_vibrations_per_cm": [2213, 2215, 2219], "bonded_neighbours_Å": {"Si109": "H112 1.48, H111 1.48, H110 1.48, N114 1.73", "N114": "Si113 1.73, Si115 1.73, Si109 1.73"}, "bader_charges_e": {"Si109": 2.74, "N114": -2.33}, "homo_lumo_gap_eV": {"r²SCAN+rVV10": 5.71, "HSE06-D3(BJ)": 6.39}}, {"state": "the path's start", "is": "a minimum", "energy_eV": -1.76, "lengths_Å": {"Si109–O107": 1.72, "N114–Hf97": 2.33, "Si109–N114": 1.94, "O107–Hf97": 2.18}, "stiff_vibrations_per_cm": [1790, 1994, 2193], "bonded_neighbours_Å": {"Hf97": "O73 2.07, O94 2.09, O76 2.15, O103 2.17, O107 2.18, O100 2.21, N114 2.33", "O107": "Si109 1.72, Hf83 2.07, Hf97 2.18", "Si109": "H112 1.48, H111 1.52, H110 1.58, O107 1.72, N114 1.94, Hf89 3.30", "N114": "Si115 1.76, Si113 1.76, Si109 1.94, Hf97 2.33"}, "bader_charges_e": {"Hf97": 2.65, "O107": -1.45, "Si109": 2.85, "N114": -2.24, "sum over the atoms from the gas": 0.15}, "gap_eV": {"r²SCAN+rVV10": 4.12, "HSE06-D3(BJ)": 5.05}, "dipole_e_Å": -0.12, "other_bonds_since_the_reactants": "Hf89–Si109, Hf89–H110 and Hf91–H118 formed"}, {"state": "the saddle", "is": "a saddle", "energy_eV": -1.67, "lengths_Å": {"Si109–O107": 1.7, "N114–Hf97": 2.28, "Si109–N114": 2.07, "O107–Hf97": 2.17}, "angles_deg": {"N114–Si109–O107": 81, "Hf97–O107–Si109": 104, "Si109–N114–Hf97": 90, "O107–Hf97–N114": 67}, "stiff_vibrations_per_cm": [1870, 2028, 2199], "bonded_neighbours_Å": {"Hf97": "O73 2.08, O94 2.10, O103 2.17, O107 2.17, O76 2.17, O100 2.22, N114 2.28", "O107": "Si109 1.70, Hf83 2.07, Hf97 2.17", "Si109": "H112 1.48, H111 1.51, H110 1.55, O107 1.70, N114 2.07", "N114": "Si113 1.75, Si115 1.75, Si109 2.07, Hf97 2.28"}, "bader_charges_e": {"Hf97": 2.65, "O107": -1.46, "Si109": 2.82, "N114": -2.21, "sum over the atoms from the gas": 0.12}, "gap_eV": {"r²SCAN+rVV10": 3.93, "HSE06-D3(BJ)": 4.84}, "dipole_e_Å": -0.19, "other_bonds_since_the_reactants": "Hf91–H118 formed"}, {"state": "the path's end", "is": "a minimum", "energy_eV": -2.25, "lengths_Å": {"Si109–O107": 1.65, "N114–Hf97": 2.15, "Si109–N114": 3.03, "O107–Hf97": 2.23}, "stiff_vibrations_per_cm": [2216, 2222, 2227], "bonded_neighbours_Å": {"Hf97": "O94 2.11, O73 2.14, O76 2.17, O103 2.19, O107 2.23, O100 2.25, N114 2.15", "O107": "Si109 1.65, Hf83 2.12, Hf97 2.23", "Si109": "H111 1.48, H112 1.48, H110 1.48, O107 1.65", "N114": "Si115 1.70, Si113 1.74, Hf97 2.15"}, "bader_charges_e": {"Hf97": 2.66, "O107": -1.5, "Si109": 2.77, "N114": -2.14, "sum over the atoms from the gas": 0.18}, "gap_eV": {"r²SCAN+rVV10": 4.09, "HSE06-D3(BJ)": 5.05}, "dipole_e_Å": -0.16, "other_bonds_since_the_reactants": "Hf90–Si115 and Hf90–H120 formed"}]}, "structures": {"about": "Positions in Å of the reacting groups and the atoms that hold them, with the vacuum along +z. The slab is periodic in its plane, so two bonded atoms may be printed a cell apart. The minima and saddles are r²SCAN+rVV10's.", "the path's start": "O73 0.38 9.95 12.33; O76 -2.39 10.89 12.61; Hf83 2.13 9.09 13.23; Hf89 2.66 12.98 13.42; Hf90 -3.62 9.34 13.33; Hf91 -0.49 14.27 13.63; O94 0.67 12.46 13.73; Hf97 -0.66 10.86 13.88; O100 -1.73 8.95 14.23; O103 -1.74 12.71 14.20; O107 1.16 10.07 14.78; Si109 1.44 11.28 15.97; H110 2.72 11.76 15.16; H111 1.39 12.71 16.47; H112 2.03 10.55 17.12; Si113 -0.96 12.85 16.75; N114 -0.48 11.26 16.17; Si115 -1.13 9.93 17.14; H116 -0.41 13.08 18.10; H117 -2.44 12.96 16.81; H118 -0.42 14.00 15.93; H119 -0.41 8.68 16.82; H120 -2.58 9.77 16.88; H121 -0.95 10.25 18.58", "the saddle": "O73 0.38 9.95 12.34; O76 -2.39 10.90 12.62; Hf83 2.13 9.07 13.22; Hf89 2.66 13.01 13.36; Hf90 -3.62 9.34 13.33; Hf91 -0.49 14.26 13.64; O94 0.71 12.45 13.74; Hf97 -0.65 10.86 13.91; O100 -1.73 8.94 14.22; O103 -1.73 12.72 14.20; O107 1.15 10.01 14.78; Si109 1.55 11.07 16.05; H110 2.97 11.27 15.47; H111 1.49 12.55 16.36; H112 1.79 10.34 17.31; Si113 -0.90 12.80 16.75; N114 -0.52 11.20 16.16; Si115 -1.21 9.91 17.12; H116 -0.28 13.01 18.08; H117 -2.35 13.03 16.85; H118 -0.31 13.92 15.92; H119 -0.52 8.63 16.85; H120 -2.67 9.76 16.84; H121 -1.08 10.24 18.57", "the path's end": "O73 0.41 9.97 12.37; O76 -2.38 10.92 12.67; Hf83 2.12 9.06 13.22; Hf89 2.65 13.02 13.33; Hf90 -3.59 9.34 13.39; Hf91 -0.47 14.29 13.60; O94 0.74 12.47 13.85; Hf97 -0.65 10.89 13.98; O100 -1.62 8.86 14.06; O103 -1.69 12.80 14.21; O107 1.16 9.96 14.87; Si109 1.40 9.79 16.50; H110 2.78 9.28 16.71; H111 1.29 11.10 17.18; H112 0.46 8.82 17.10; Si113 -1.44 12.19 16.97; N114 -1.42 10.76 15.98; Si115 -2.44 9.48 16.45; H116 -1.18 11.83 18.39; H117 -2.73 12.93 16.91; H118 -0.35 13.12 16.56; H119 -1.89 8.11 16.59; H120 -3.67 9.33 15.54; H121 -3.12 9.83 17.73"}, "run_times": ["search for the step's paths with the learned potential PET-MAD and D3(BJ) (121 atoms): 4,491 s on 16 vCPUs (AMD EPYC).", "first guesses at the step's saddles with the learned potential PET-MAD and D3(BJ) (121 atoms): 417 s on 16 vCPUs (AMD EPYC).", "searches for saddles and their ends with a learned potential, and not DFT, 3 runs (121 atoms): 31 to 280 s each on one shared H100.", "turning groups about their bonds, with no energies: 2 s on 4 vCPUs (AMD EPYC).", "relaxations with a learned potential, and not DFT, 2 runs (121 atoms): 29 to 48 s each on one shared H100.", "checks of the proposed structures with the learned potential PET-MAD and D3(BJ), 2 runs (121 atoms): 29 to 751 s each on 8 vCPUs (AMD EPYC).", "r²SCAN+rVV10 relaxation in VASP, with the learned potential PET-MAD choosing the steps, 9 runs (108 to 121 atoms): 564 to 1,078 s each on 32 vCPUs (AMD EPYC, Intel Xeon).", "r²SCAN+rVV10 single point in VASP, after a rough start in RPBE, 15 runs (108 to 121 atoms): 346 to 815 s each on 32 vCPUs (AMD EPYC, Intel Xeon).", "r²SCAN+rVV10 relaxation of a molecule in VASP, with the learned potential PET-MAD choosing the steps (13 atoms): 162 s on 8 vCPUs (AMD EPYC).", "r²SCAN+rVV10 single point of a molecule in VASP, after a rough start in RPBE (13 atoms): 125 s on 8 vCPUs (AMD EPYC).", "r²SCAN+rVV10 search for saddles and their ends in VASP, with the learned potential PET-MAD choosing the steps, 4 runs (121 atoms): 2,210 to 14,215 s each on 32 vCPUs (AMD EPYC).", "search for the lowest product with the learned potential PET-MAD and D3(BJ) (121 atoms): 761 s on 16 vCPUs (AMD EPYC).", "rev-vdW-DF2 single point of a molecule in VASP, after a rough start in RPBE (13 atoms): 69 s on 8 vCPUs (Intel Xeon).", "RPBE single point of a molecule in VASP, after a rough start in RPBE (13 atoms): 52 s on 8 vCPUs (Intel Xeon).", "HSE06-D3(BJ) single point of a molecule in VASP, after a rough start in RPBE (13 atoms): 58 s on 8 vCPUs (Intel Xeon).", "rev-vdW-DF2 single point in VASP, after a rough start in RPBE, 7 runs (108 to 121 atoms): 330 to 1,473 s each on 16 vCPUs (AMD EPYC, Intel Xeon).", "RPBE single point in VASP, after a rough start in RPBE, 7 runs (108 to 121 atoms): 216 to 1,410 s each on 16 vCPUs (AMD EPYC, Intel Xeon).", "HSE06-D3(BJ) single point in VASP, after a rough start in RPBE, 7 runs (108 to 121 atoms): 1,584 to 4,392 s each on 32 vCPUs (AMD EPYC, Intel Xeon).", "r²SCAN+rVV10 force constants by finite differences in VASP, 7 runs (108 to 121 atoms): 6,387 to 18,677 s each on 32 vCPUs (AMD EPYC, Intel Xeon).", "r²SCAN+rVV10 force constants by finite differences in VASP (13 atoms): 2,411 s on 8 vCPUs (AMD EPYC).", "search for paths from the adsorbed complex with the learned potential PET-MAD and D3(BJ) (121 atoms): 2,653 s on 8 vCPUs (Intel Xeon).", "r²SCAN+rVV10 search for a saddle in VASP, with the learned potential PET-MAD choosing the steps (121 atoms): 491 s on 32 vCPUs (AMD EPYC)."]}